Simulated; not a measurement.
{"formula": "Ti2Ni2PtCuAl2", "space_group": "P-4m2", "property": "electric field gradients and quadrupole couplings", "method": {"name": "r²SCAN", "program": "dft", "known_error": "In our tests on 74 crystals, 83 quadrupole couplings of various elements lay typically 10% from the measured ones, and within 25% four times in five, though small ones can be far off."}, "notes": ["Spin–orbit coupling is left out, which can move the gradients at and beside Pt. In our tests it moved some heavy elements' by next to nothing, and Bi's in Bi₂Se₃ by over half."], "caution": "Some of these results are doubtful; see the notes after them.", "values": {"sites": null}, "structure": {"cell": {"a": 4.205, "c": 6.07}, "sites": [["Ti", "2g", 0, 0.5, 0.2572], ["Ni", "1a", 0, 0, 0], ["Ni", "1c", 0.5, 0.5, 0.5], ["Pt", "1b", 0.5, 0.5, 0], ["Cu", "1d", 0, 0, 0.5], ["Al", "2g", 0, 0.5, 0.7425]], "relaxed_in": "r²SCAN", "starting_structure": "a calculated one from the Open Quantum Materials Database"}, "ground_state": {"method": "r²SCAN", "program": "dft", "energy_above_hull_meV_per_atom": 44, "magnetic_order": "none"}, "notes_on_the_results": {"notes": ["The gradients are for atoms at rest. Vzz is the tensor's principal value of largest size, in 10²¹ V/m², and η its asymmetry. A site's number counts its element's sites in the structure's order. None is given as a value, since a gradient at Pt didn't settle.", "The gradient at Pt didn't settle, since its Vzz of about −0.05 changes by 0.06 on a coarser mesh of k-points.", "Vzz at other sites: Ti −1.63, Ni1 +0.37, Ni2 +0.55, Cu −0.18, Al −0.48.", "At another element's site that isn't called unsure, a coarser mesh of k-points may change the gradient by up to a quarter, or by 0.04 × 10²¹ V/m² where it is small."]}, "run_times": {"this_property": ["r²SCAN single point with electric field gradients (8 atoms, 3,528 k-points, 800 eV cutoff): 2.0 min on 16 vCPUs (Intel Xeon).", "r²SCAN single point with electric field gradients (8 atoms, 1,694 k-points, 800 eV cutoff): 3.4 min on 4 vCPUs (Intel Xeon).", "Together these used 45 vCPU-minutes."]}}